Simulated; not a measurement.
{"formula": "VRh4Zn2Sn", "space_group": "P4/mmm", "property": "Bader charges", "method": {"name": "r²SCAN, with Bader's analysis of the density", "program": "our DFT code", "known_error": "In our tests on over 100 crystals, our DFT code's and VASP's mean charges of an element differed by 0.01 e in the median, and by about 0.3 e at most, in perchlorates, where our DFT code's match a calculation with all the electrons."}, "notes": ["A Bader charge is not an oxidation state: in a salt it's usually smaller, and in an alloy it also counts how the atoms share the space.", "Our own script averages the atoms' charges, and gives any maximum of the density on a bond between two like atoms of a non-metal or metalloid to those atoms.", "Electrons between the atoms, as in an electride, count as an atom's unless the density has a maximum there.", "The values leave out spin–orbit coupling.", "The remaining notes are on the crystal's structure and ground state.", "r²SCAN can give a metal moments that are too large, or that the real one lacks, and can choose the wrong order."], "values": {"mean_charges_e": {"V": 1.25, "Rh": -0.72, "Zn": 0.43, "Sn": 0.78}, "mean_basin_volumes_Å3": {"V": 9.7, "Rh": 17.0, "Zn": 10.9, "Sn": 14.4}}, "structure": {"cell": {"a": 4.312, "c": 6.12}, "sites": [["V", "1a", 0, 0, 0], ["Rh", "4i", 0, 0.5, 0.2431], ["Zn", "1b", 0, 0, 0.5], ["Zn", "1c", 0.5, 0.5, 0], ["Sn", "1d", 0.5, 0.5, 0.5]], "relaxed_in": "r²SCAN", "starting_structure": "a calculated one from the Open Quantum Materials Database"}, "ground_state": {"method": "r²SCAN", "program": "our DFT code", "energy_above_hull_meV_per_atom": 28, "magnetic_order": "antiferromagnetic"}, "run_times": {"this_property": ["Our DFT code, r²SCAN single point with Bader charges (16 atoms, 400 k-points, spin-polarised): 47 s on 16 vCPUs (AMD EPYC)."]}}